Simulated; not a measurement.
{"formula": "BaZnP2O7", "space_group": "P-1", "property": "relaxed structure and ground state", "method": {"name": "HSEsol", "program": "dft", "in_general": "The crystal is relaxed with density functional theory in a plane-wave PAW code, using HSEsol, a hybrid of PBEsol with a quarter of exact exchange at short range, with spin. DFT starts from a learned potential's guess (PET-MAD or PET-OMat) where that lies near the starting structure, and from the starting structure too where the guess goes far. A few collinear magnetic orders are tried wherever a moment survives, and the relaxation keeps the starting symmetry unless such an order lowers it. All this is at 0 K, for perfectly ordered crystals, without zero-point energy, spin–orbit coupling, a Hubbard U or long-range dispersion forces. Here r²SCAN relaxes each crystal first and searches its magnetic orders. HSEsol then relaxes it again on a coarser k-mesh, and its energy is corrected to the usual mesh by the change that r²SCAN shows between the two. In HSE06, where we tested it, that leaves an error of about 2 meV per atom in an insulator, and up to 20 in a metal. Where both functionals give a crystal no moments and a gap of over 0.15 eV, and r²SCAN shows that the coarser mesh displaces its structure, that is corrected in the same way.", "caveats": ["HSEsol keeps HSE06's screening length, which HSE06's authors chose partly by its agreement with 13 solids' measured band gaps, and this crystal may have been among them."]}, "values": {"volume_Å3_per_atom": 12.85, "density_g_per_cm3": 4.42, "formation_energy_eV_per_atom": -2.609, "band_gap_eV": 6.55, "least_direct_gap_eV": 6.55, "magnetic_order": "none"}, "structure": {"cell": {"a": 5.272, "b": 7.342, "c": 7.522, "alpha": 102.58, "beta": 92.73, "gamma": 94.27}, "sites": [["Ba", "2i", 0.1982, 0.2784, 0.4333], ["Zn", "2i", 0.1978, 0.1116, 0.8951], ["P", "2i", 0.3009, 0.768, 0.2856], ["P", "2i", 0.2943, 0.6898, 0.8986], ["O", "2i", 0.0736, 0.8864, 0.2977], ["O", "2i", 0.1113, 0.8457, 0.9062], ["O", "2i", 0.2103, 0.5241, 0.7509], ["O", "2i", 0.271, 0.6283, 0.0889], ["O", "2i", 0.2976, 0.6509, 0.4261], ["O", "2i", 0.4312, 0.2313, 0.1051], ["O", "2i", 0.4488, 0.1128, 0.7031]], "relaxed_in": "HSEsol", "starting_structure": "a measured one from the Crystallography Open Database", "before_relaxation": {"space_group": "P-1", "cell": {"a": 5.316, "b": 7.309, "c": 7.579, "alpha": 102.68, "beta": 92.13, "gamma": 94.08}, "sites": [["Ba", "2i", 0.2067, 0.2754, 0.4304], ["Zn", "2i", 0.204, 0.1113, 0.8931], ["P", "2i", 0.2926, 0.7691, 0.2865], ["P", "2i", 0.2939, 0.6866, 0.9006], ["O", "2i", 0.0631, 0.8865, 0.2984], ["O", "2i", 0.1105, 0.8422, 0.9039], ["O", "2i", 0.219, 0.516, 0.7547], ["O", "2i", 0.2679, 0.6269, 0.0913], ["O", "2i", 0.2895, 0.652, 0.4279], ["O", "2i", 0.4336, 0.2314, 0.1021], ["O", "2i", 0.4628, 0.107, 0.7022]]}}, "measured": ["Measured at an unlisted temperature: a = 5.316 Å, b = 7.309 Å, c = 7.579 Å, α = 102.68°, β = 92.13° and γ = 94.08° (Zhurnal Neorganicheskoi Khimii 36, 847, 1991; COD 1535769). The relaxed volume is 1.2% smaller. In the measured cell, the relaxed fractional coordinates put every atom within 0.09 Å of its measured place."], "notes_on_the_results": {"notes": ["Relaxed BaZnP₂O₇: space group P-1, 22 atoms in the primitive cell, 12.85 Å³ per atom, 4.42 g/cm³", "Neighbours: Ba has 10 O at 2.66 to 3.12 Å [1 more O at 3.53 Å]. Zn has 5 O (4 at 1.96 to 2.01 and 1 at 2.26 Å) [distorted ZnO₅ square pyramid]. P1 and P2 have 4 O at 1.48 to 1.60 Å. O1 has 1 P at 1.53 Å, 1 Zn at 1.99 Å (P–O–Zn 128°) and 2 Ba at 2.85 and 2.95 Å. O2 has 1 P at 1.54 Å, 2 Zn at 1.99 and 2.26 Å and 1 Ba at 2.90 Å. O3 has 1 P at 1.48 Å and 2 Ba at 2.66 and 3.12 Å. O4 has 2 P at 1.60 Å (125° apart). O5 has 1 P at 1.50 Å and 3 Ba (1 at 2.76, 1 at 2.78 and 1 at 2.91 Å). O6 and O7 have 1 P at 1.52 Å, 1 Zn at 1.96 to 2.01 Å (P–O–Zn 127 to 129°) and 1 Ba at 2.77 to 2.90 Å. The shortest Zn–Zn distance is 3.23 Å, Ba–P 3.39 Å, Ba–Zn 3.77 Å and Ba–Ba 3.97 Å.", "Formation energy: −2.609 eV per atom, from bcc Ba (space group Im-3m), hcp Zn (space group P6_3/mmc), black P (space group Cmce; measured enthalpies usually start from red P or else from white P, which lies higher) and O₂ molecules.", "Magnetism: no moments.", "r²SCAN had relaxed the crystal to 13.11 Å³ per atom.", "Band gap (HSEsol): 6.55 eV, direct, at Γ. On this structure r²SCAN's gap is 5.41 eV, and direct."]}, "run_times": {"this_calculation": ["The learned potential PET-MAD, first guess at the structure, which DFT may not use (22 atoms): 26 s on 4 vCPUs (Intel Xeon).", "r²SCAN single point, 3 runs (22 atoms): from 10 s (36 k-points, spin-polarised) to 13 s (140 k-points) on 16 vCPUs (AMD EPYC), summing to 33 s.", "r²SCAN single point (22 atoms, 12 k-points): 4 s on 4 vCPUs (AMD EPYC).", "r²SCAN relaxation (22 atoms, 36 k-points, 7 steps): 12 s on 16 vCPUs (AMD EPYC).", "HSEsol relaxation (22 atoms, 12 k-points, 9 steps): 11 min on 16 vCPUs (Intel Xeon).", "r²SCAN single point with band energies (22 atoms, 36 k-points, bands at 100 k-points): 26 s on 16 vCPUs (Intel Xeon).", "r²SCAN single point with band energies (22 atoms, 36 k-points, bands at 7 k-points): 9 s on 4 vCPUs (AMD EPYC).", "HSEsol single point with band energies (22 atoms, 24 k-points, bands at 1 k-point): 60 s on 16 vCPUs (AMD EPYC).", "Together these used 3.5 vCPU-hours."]}}